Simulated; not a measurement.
{"formula": "Hf4BiAs2P", "space_group": "P-6m2", "property": "relaxed structure and formation energy", "method": {"name": "r²SCAN", "program": "dft", "known_error": "On compounds other than oxides and halides in our tests, it missed measured formation enthalpies by 0.06 eV per atom and volumes by 1.6% on average. Its competing phases and elements may have used any of our builds. Put on one zero, their energies agreed within 0.13 meV per atom in nine of ten, but about one magnetic run in fifty ended in another state."}, "notes": ["A learned potential took the relaxation's first steps, and DFT finished it. No distortion of lower symmetry was looked for, except any that an order of spins or orbitals brings, so the crystal may be unstable against one.", "The values with spin–orbit coupling rest on a further run, with no atom moved. All the others leave it out.", "The hull is built from a list of measured and predicted phases of these elements, in the same method. Most of those were relaxed by a learned potential and then loosely by DFT, which in a few left the potential's cell as it was.", "In our tests the cohesive energies of 22 transition metals missed by 0.4 eV per atom on average, and a compound carries its elements' errors in proportion.", "Without spin–orbit coupling, which lowers free atoms of Tl, Pb, Bi and Po, the cohesive energy is too high.", "The states at the Fermi level are averaged over about 0.1 eV.", "A label such as Hf1 counts that element's sites, in the structure's order.", "Our list of phases has no other structure of this formula, so none was compared."], "values": {"formation_energy_eV_per_atom": -0.961, "energy_above_hull_meV_per_atom": 79, "cohesive_energy_eV_per_atom": 5.57, "band_gap_eV": 0.0, "states_at_fermi_level_per_eV_per_atom": 0.22, "unenhanced_sommerfeld_coefficient_mJ_per_K2_per_mol_of_atoms": 0.51, "density_g_per_cm3": 11.11, "volume_Å3_per_atom": 20.63, "magnetic_order": "none", "formation_energy_with_spin_orbit_eV_per_atom": -0.956, "band_gap_with_spin_orbit_eV": 0.0, "states_at_fermi_level_with_spin_orbit_per_eV_per_atom": 0.21, "dimensions_of_bonding": 3, "is_polar": false, "nearest_neighbours_Å": {"Hf–As": 2.63, "Hf–P": 2.72, "Hf–Bi": 2.99}, "neighbours": {"Hf1": "3 As at 2.66 Å, 3 P at 2.72 Å and 4 Hf (1 at 3.20 and 3 at 3.66 Å) [HfAs₃P₃ octahedron]", "Hf2": "3 As at 2.63 Å, 3 Bi at 2.99 Å and 3 Hf at 3.66 Å", "Bi": "6 Hf at 2.99 Å [trigonal prism]", "As": "6 Hf (3 at 2.63 and 3 at 2.66 Å)", "P": "6 Hf at 2.72 Å"}, "shortest_distances_of_other_pairs_Å": {"Bi–Bi": 3.82}, "lowest_mixture_of_other_formulas": [{"formula": "Hf2BiAs", "space_group": "P6_3/mmc", "share_of_atoms": 0.5, "formation_energy_eV_per_atom": -0.728, "structure_is_from": "OQMD"}, {"formula": "Hf2AsP", "space_group": "P6_3/mmc", "share_of_atoms": 0.5, "formation_energy_eV_per_atom": -1.352, "structure_is_by_analogy": true}], "energy_above_that_mixture_meV_per_atom": 79}, "structure": {"cell": {"a": 3.816, "c": 13.086}, "sites": [["Hf", "2g", 0, 0, 0.3779], ["Hf", "2h", "1/3", "2/3", 0.1541], ["Bi", "1a", 0, 0, 0], ["As", "2i", "2/3", "1/3", 0.2638], ["P", "1d", "1/3", "2/3", 0.5]], "relaxed_in": "r²SCAN", "before_relaxation": {"source": "a calculated one from the Open Quantum Materials Database", "space_group": "P-6m2", "cell": {"a": 3.82, "c": 13.204}, "sites": [["Hf", "2g", 0, 0, 0.3787], ["Hf", "2h", "1/3", "2/3", 0.1549], ["Bi", "1a", 0, 0, 0], ["As", "2i", "2/3", "1/3", 0.2647], ["P", "1d", "1/3", "2/3", 0.5]]}}, "notes_on_the_results": {"notes": ["Through its 3 As and 3 P, Hf1 shares a face with 1 Hf, edges with 9 Hf, and corners with 9 Hf (Hf–P/As–Hf 132 to 179°). Through its 3 As, Hf2 shares edges with 3 Hf, and corners with 9 Hf (Hf–As–Hf 93 to 179°). That count leaves out Bi.", "The formation energy is relative to hcp Hf, rhombohedral Bi, black As (not its usual form) and black P (measured enthalpies usually start from red P or else from white P, which lies higher).", "No lower state came from starting with parallel spins.", "Its electrons could fill whole bands, but these overlap the next by at least 0.85 eV."]}, "run_times": {"relaxation_and_ground_state": ["The learned potential PET-MAD, first guess at the structure, which DFT may not use (8 atoms): 18 s on 4 vCPUs (Intel Xeon).", "r²SCAN single point, 5 runs (8 atoms): from 12 s (243 k-points, light settings) to 29 s (676 k-points) on 4 vCPUs (Intel Xeon), summing to 98 s.", "r²SCAN relaxation (8 atoms, 300 k-points, 5 steps): 28 s on 4 vCPUs (Intel Xeon).", "r²SCAN single point with band energies (8 atoms, 300 k-points, bands at 123 k-points): 45 s on 4 vCPUs (Intel Xeon).", "r²SCAN single point with density of states (8 atoms, 192 k-points, 1,536-point k-mesh for the density of states): 30 s on 4 vCPUs (Intel Xeon).", "r²SCAN+SOC single point with density of states (8 atoms, 192 k-points, 1,536-point k-mesh for the density of states): 41 s on 16 vCPUs (Intel Xeon).", "Together these used 26 vCPU-minutes."]}}